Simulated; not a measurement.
{"formula": "Ce2Co3Si5", "space_group": "Ibam", "property": "orbital make-up of the electronic states", "method": {"name": "r²SCAN, with Löwdin's projections of the states", "program": "our DFT code", "known_error": "In our tests on 61 crystals, our DFT code and VASP agreed within 0.05 eV on a centre and 1 point on a share nine times in ten, but another choice of orbitals often changes a share by 10 to 60% of itself, and typically moves a centre by 0.1 eV, or by 0.3 for an early metal's d and 0.7 for a metal's p."}, "notes": ["Our DFT code projects the states on free atoms' orbitals, made orthogonal by Löwdin's method, and our own script averages over energy, so counts and shares are approximate.", "A shell's centre is the mean energy of the middle 80% of its filled states, over all its element's atoms, and its marks are the means around their 10% and 90% points. Its count includes its share of the bonds, so a formally empty shell has one too.", "Energies are from the Fermi level, and states are counted down to −12 eV, or −17 for Ce 5d and Si 3p. A shell may have gaps between its marks, so its centre is a mean and needn't be a level. Weight in a distant band can pull a mark far out, and the centre too.", "Densities of states are of both spins, and are converged to about 5%, except beside narrow peaks and in dips. Those at the Fermi level are averaged over about 0.1 eV, so beside a steep edge they take in its tail.", "The rest of the states lies in shells that aren't named, such as most elements' outer s, or in no orbital, as between the atoms. Most metals' empty p shells aren't projected on, so their neighbours' counts and shares take in part of that weight.", "The d shell of Ce is wide enough to take in part of the neighbours' states, so its weight in the filled states and at the Fermi level can be too high.", "These states are calculated without spin–orbit coupling, which would split Ce 4f.", "The remaining notes are on the crystal's structure and ground state.", "r²SCAN leaves the 4f electron of trivalent Ce at the Fermi level, which can make an insulator a metal. A partly filled 4f shell has several states in r²SCAN, and a calculation can end in one that is up to 0.1 eV per atom above the lowest.", "r²SCAN can give a metal moments that are too large, or that the real one lacks, and can choose the wrong order."], "caution": "The crystal's structure or ground state is in some doubt; see the notes after the results.", "structure": {"cell": {"a": 9.586, "b": 11.205, "c": 5.639}, "sites": [["Ce", "8j", 0.2372, 0.3693, 0], ["Co", "4a", 0, 0, 0.25], ["Co", "8j", 0.1168, 0.6353, 0], ["Si", "4b", 0.5, 0, 0.25], ["Si", "8g", 0, 0.2382, 0.25], ["Si", "8j", 0.1472, 0.1059, 0]], "relaxed_in": "r²SCAN", "starting_structure": "a calculated one from the Materials Project"}, "values": {"filled_shells": {"Ce 5d": {"electrons_per_atom": 2.7, "centre_eV": -3.12, "lower_mark_eV": -8.2, "upper_mark_eV": -0.7}, "Ce 4f": {"electrons_per_atom": 1.0, "centre_eV": -0.93, "lower_mark_eV": -3.0, "upper_mark_eV": -0.1}, "Co 3d": {"electrons_per_atom": 8.0, "centre_eV": -1.92, "lower_mark_eV": -3.7, "upper_mark_eV": -0.8}, "Si 3p": {"electrons_per_atom": 2.7, "centre_eV": -3.66, "lower_mark_eV": -7.7, "upper_mark_eV": -1.1}}, "states_at_the_fermi_level_per_eV_per_atom": 0.36, "mean_states_per_eV_per_atom_in_ranges_from_the_fermi_level": {"−1.5 to 0 eV": 0.96, "−0.3 to 0 eV": 0.48, "0 to 0.3 eV": 0.53, "0 to 1.5 eV": 2.0}, "shares_at_the_fermi_level_percent": {"Ce 4f": 44, "Co 3d": 25, "Si 3p": 15, "Ce 5d": 9, "the rest": 7}, "states_at_the_fermi_level_per_eV_per_atom_of_its_element": {"Ce 5d": 0.16, "Ce 4f": 0.8, "Co 3d": 0.3, "Si 3p": 0.11}}, "ground_state": {"method": "r²SCAN", "program": "our DFT code", "energy_above_hull_meV_per_atom": 0, "magnetic_order": "antiferromagnetic", "kind_of_order_is_decided_in_this_method": false}, "notes_on_the_results": {"notes": ["Within 1.5 eV of the Fermi level the density of states, per eV and atom and averaged over about 0.1 eV, is highest (6.85) at +0.60 eV. It stays above half of that from +0.48 to +0.83 eV. Within 1.5 eV of the Fermi level it is lowest (0.24) at the upper end of that range.", "The remaining notes are on the crystal's structure and ground state.", "The magnetic order is undecided, since the lowest states are too close to rank with confidence."]}, "run_times": {"this_property": ["Our DFT code, r²SCAN single point with density of states (40 atoms, 147 k-points, 845-point k-mesh for the density of states, spin-polarised): 14 min on 16 vCPUs (AMD EPYC)."]}}